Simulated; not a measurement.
{"formula": "Sc8Co2Ru", "space_group": "C2/m", "property": "magnetic ground state among collinear orders", "method": {"name": "r²SCAN", "program": "dft", "known_error": "On metals of V to Ni other than oxides and halides in our tests, it told rightly whether a magnet has a net moment or is an antiferromagnet in 82 of 96, made strong magnets' net moments 14% too large on average, and gave moments to 13 of 22 that have no magnetic order. Its competing phases and elements may have used any of our builds. Put on one zero, their energies agreed within 0.13 meV per atom in nine of ten, but about one magnetic run in fifty ended in another state."}, "notes": ["The moments are spins alone, and a site's is that within a sphere whose radius is about 0.4 of its atom's shortest bond.", "r²SCAN puts the magnetic metals Cr, Fe and Co too low in energy beside many of their compounds, so one that has been made can seem unstable, most of all where that element is among its competing phases.", "Plain r²SCAN's moments in the antiferromagnetic metals that we tested were about right where the measured ones are large, but 1 to 2 μB too high where those are about 2 μB or less. Plain r²SCAN also gives moments, small or large, to many metals that have no magnetic order."], "caution": "Some of these results are doubtful; see the notes after them.", "structure": {"cell": {"a": 7.767, "b": 11.375, "c": 5.225, "beta": 107.35}, "sites": [["Sc", "4g", 0, 0.2198, 0], ["Sc", "4i", 0.3613, 0, 0.1878], ["Sc", "8j", 0.1975, 0.1305, 0.5944], ["Co", "4h", 0, 0.3137, 0.5], ["Ru", "2a", 0, 0, 0]], "relaxed_in": "r²SCAN", "starting_structure": "a calculated one from the Alexandria database"}, "values": {"magnetic_order": "antiferromagnetic", "kind_of_order_is_decided_in_this_method": false, "net_moment_μB_per_formula_unit": 0.0, "site_moments_μB": {"Co": [0.47, -0.47]}, "list_of_orders": [{"order": "spins opposed in none of the Co–Co pairs at 4.15 Å and all at 4.24 Å", "energy_meV_per_magnetic_atom": -2.2}, {"order": "the ground state's order (spins opposed in all of the Co–Co pairs at 4.15 Å and all at 4.24 Å)", "energy_meV_per_magnetic_atom": -1.9}, {"order": "spins opposed in all of the Co–Co pairs at 4.15 Å and none at 4.24 Å", "energy_meV_per_magnetic_atom": -1.6}, {"order": "no moments", "energy_meV_per_magnetic_atom": 0}]}, "ground_state": {"method": "r²SCAN", "program": "dft", "energy_above_hull_meV_per_atom": 116}, "notes_on_the_results": {"notes": ["By their coarse meshes of k-points, the list's energies can be several meV off.", "Another structure of this formula, one from Alexandria in space group C2/m too but with its atoms arranged differently, lies 77 meV per atom below the crystal.", "The magnetic order is undecided, since the lowest states are too close to rank with confidence. The values are for one of them. Spins are opposed in all of the Co–Co pairs at 4.15 Å and in all at 4.24 Å. The spins form alternating (110) layers, 2.3 to 3.9 Å apart. DFT often gives a metal weak moments that the real one lacks, so this one's may not be real.", "This is the lowest state found from 15 collinear starts. The list's distances and energies, per Co, are from rougher runs with fewer k-points, on the structure relaxed from parallel spins. With the full k-points, and relaxed only where that promised a gain, this state lies 1.6 meV per Co below the state without moments. Relaxing this order promised next to no gain, so its structure is the one to which the parallel start relaxed. The order that is lowest in the list has no final run to set against this one, so the pattern of the opposed spins is in doubt."]}}